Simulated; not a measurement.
{"formula": "GeSb2Te4", "space_group": "R3m", "property": "point defect", "of": {"defect": "interstitial H"}, "method": {"name": "r²SCAN+rVV10 supercell at one k-point, searched from several starting structures in PBEsol, corrected for its size, and set against HSE06's band edges", "program": "VASP 6.6.1, with our DFT code for the band edges and the permittivity, and pydefect 0.10.1 for the correction", "known_error": "Hydrogen's levels were 0.07 eV from measured ones on average in eight semiconductors; formation energies were 0.5 eV off for Schottky and Frenkel pairs, nearly all in halides, and a like calculation of neutral oxygen vacancies was 0.8 eV off."}, "notes": ["Charges from +1 to −1 were calculated, in a supercell of 49 atoms whose images lie 11.2 Å apart. There, at one mean-value k-point, away from Γ, VASP relaxed eleven defect structures with PBEsol, and then, with r²SCAN+rVV10, the best at each charge that the defect held. A relaxation stops, often at its first step in the second functional, once it is predicted to gain under 4 meV more in the first or 8 meV in the second, and that gain is counted. One that runs out of steps may have up to 50 meV left. The size correction (after Kumagai and Oba) uses a static permittivity of 34 to 156 by axis, from our DFT code's perturbation theory with r²SCAN. That functional gives this crystal a direct gap of only 0.25 eV, so the permittivity is a rough one, from a coarse k-mesh that avoids the points of high symmetry.", "H₂ is taken as no richer than at 1000 K and 1 bar, and all else is at 0 K.", "The remaining notes are on the crystal's structure and ground state.", "Without spin–orbit coupling, a narrow gap in r²SCAN+rVV10 of a compound of Sb, Te, Hg or Tl can be too wide as well as too narrow.", "With spin–orbit coupling a gap in r²SCAN+rVV10 is usually too narrow, so it needn't be nearer the real one than the gap without."], "caution": "Some of these results are doubtful; see the notes after them.", "values": {"host_band_gap_eV": 0.4, "stable_charges": [1, -1], "further_charges_may_be_stable": true, "transition_levels": [{"charges": "+1/-1", "above_valence_band_eV": 0.33, "below_conduction_band_eV": 0.07}], "formation_energy_with_fermi_level_at_valence_band_top_eV": {"+1": 1.26, "-1": 1.92}, "formation_energy_with_fermi_level_in_mid_gap_eV": 1.46, "growth_for_these_energies": {"favours_the_defect": "most", "chemical_potentials_from_elements_at_0_K_eV": {"H": -0.71}, "in_equilibrium_with": ["H₂ gas at 1000 K and 1 bar"]}}, "structure": {"cell": {"a": 4.243, "c": 41.948}, "sites": [["Ge", "3a", 0, 0, 0], ["Sb", "3a", 0, 0, 0.1452], ["Sb", "3a", 0, 0, 0.5739], ["Te", "3a", 0, 0, 0.2821], ["Te", "3a", 0, 0, 0.4379], ["Te", "3a", 0, 0, 0.7], ["Te", "3a", 0, 0, 0.8603]], "relaxed_in": "r²SCAN+rVV10", "starting_structure": "a calculated one from the Materials Project"}, "ground_state": {"method": "r²SCAN+rVV10", "program": "our DFT code", "energy_above_hull_meV_per_atom": 15, "magnetic_order": "none"}, "notes_on_the_results": {"notes": ["Aligned by the mean electrostatic potential, HSE06's valence-band top lies 0.05 eV below r²SCAN+rVV10's, and its conduction-band bottom 0.07 eV above r²SCAN+rVV10's, whose gap is 0.28 eV with the supercell's settings. Spin–orbit coupling is left out, and may narrow that gap by up to a few tenths of an eV. Unless it is said below, a deep level stays put while those edges move, so its depth changes by that edge's shift.", "The level (+1/−1) takes more than one electron at once, but there the charge 0 lies 0.07 eV higher by a hydrogen-like estimate, so near that a negative U isn't shown.", "At a charge of +1, it has 1 Ge at 1.57 Å. At a charge of −1, it has 2 Sb at 1.87 to 2.18 Å.", "The level (+1/−1) lies so near the conduction-band bottom that the charge −1 may not be stable. Only its likeliest places were calculated, so a lower one may have been missed. Only the nearest neighbours are listed, so longer bonds may be left out.", "The remaining notes are on the crystal's structure and ground state.", "Another structure of this formula, one from Alexandria in space group R-3m, lies 7 meV per atom below the crystal."]}, "run_times": {"this_property": ["Our DFT code, r²SCAN single point, 2 runs (7 atoms): 5 s (49 k-points) and 8 s (196 k-points) on 4 vCPUs (AMD EPYC 9R45).", "Our DFT code, r²SCAN single point with band energies, 4 runs (7 atoms): from 6 s (121 k-points, bands at 3 k-points) to 14 s (121 k-points, bands at 88 k-points) on 4 vCPUs, summing to 39 s.", "Our DFT code, HSE06 single point with band energies, 2 runs (7 atoms, 100 k-points, bands at 3 k-points): 74 to 80 s each on 16 vCPUs (AMD EPYC).", "Our DFT code, r²SCAN DFPT permittivity and Born charges with their ground state (7 atoms, 49 k-points): 4.8 min on 4 vCPUs (Intel Xeon 6975P-C).", "Our DFT code, r²SCAN DFPT Γ-point phonons with their ground state (7 atoms, 49 k-points): 14 min on 4 vCPUs (AMD EPYC 9R45).", "pydefect, finite-size charge corrections, 11 runs: 2 to 3 s each on 4 vCPUs, summing to 24 s.", "Its runs, timed or not, include those on the perfect crystal, and any on an element, but not those behind its hull of competing phases."]}}